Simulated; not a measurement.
{"formula": "Ca2B2O5", "space_group": "P2_1/c", "property": "relaxed structure and formation energy", "method": {"name": "r²SCAN", "program": "dft", "known_error": "On oxides and halides in our tests, it missed measured formation enthalpies by 0.07 eV per atom and volumes by 1% on average. Its competing phases and elements may have used any of our builds. Put on one zero, their energies agreed within 0.13 meV per atom in nine of ten, but about one magnetic run in fifty ended in another state."}, "notes": ["A learned potential took the relaxation's first steps, and DFT finished it. No distortion of lower symmetry was looked for, except any that an order of spins or orbitals brings, so the crystal may be unstable against one.", "The hull is built from a list of measured and predicted phases of these elements, in the same method. Most of those were relaxed by a learned potential and then loosely by DFT, which in a few left the potential's cell as it was.", "A label such as Ca1 counts that element's sites, in the structure's order.", "The formation energy is relative to fcc Ca, α-rhombohedral B and O₂ molecules.", "The gap in r²SCAN is typically 20 to 30% too narrow, by our tests."], "structure": {"cell": {"a": 7.188, "b": 5.171, "c": 11.499, "beta": 93.23}, "sites": [["Ca", "4e", 0.119, 0.0621, 0.3673], ["Ca", "4e", 0.3756, 0.6, 0.1656], ["B", "4e", 0.1626, 0.0608, 0.0886], ["B", "4e", 0.3449, 0.5762, 0.4042], ["O", "4e", 0.0914, 0.5824, 0.6747], ["O", "4e", 0.1439, 0.1805, 0.5712], ["O", "4e", 0.2702, 0.5954, 0.5147], ["O", "4e", 0.3546, 0.1473, 0.8441], ["O", "4e", 0.3932, 0.695, 0.857]], "relaxed_in": "r²SCAN", "before_relaxation": {"source": "a measured one from the Crystallography Open Database", "space_group": "P2_1/c", "cell": {"a": 7.234, "b": 5.181, "c": 11.524, "beta": 92.94}, "sites": [["Ca", "4e", 0.118, 0.065, 0.3669], ["Ca", "4e", 0.3767, 0.6008, 0.1639], ["B", "4e", 0.1631, 0.0634, 0.0888], ["B", "4e", 0.345, 0.576, 0.4045], ["O", "4e", 0.0922, 0.5802, 0.6747], ["O", "4e", 0.1437, 0.1782, 0.571], ["O", "4e", 0.2724, 0.5917, 0.5155], ["O", "4e", 0.354, 0.1447, 0.8428], ["O", "4e", 0.3916, 0.6931, 0.8583]]}}, "values": {"formation_energy_eV_per_atom": -3.061, "energy_above_hull_meV_per_atom": 5, "cohesive_energy_eV_per_atom": 6.48, "band_gap_eV": 5.48, "gap_is_direct": true, "least_direct_gap_eV": 5.48, "density_g_per_cm3": 2.83, "volume_Å3_per_atom": 11.85, "magnetic_order": "none", "dimensions_of_bonding": 3, "is_polar": false, "nearest_neighbours_Å": {"B–O": 1.35, "Ca–O": 2.28}, "neighbours": {"Ca1": "6 O at 2.29 to 2.42 Å [CaO₆ octahedron, angles 75 to 113°; 1 more O at 3.11 Å]", "Ca2": "7 O at 2.28 to 2.63 Å", "B1 and B2": "3 O at 1.35 to 1.43 Å", "O1, O2, O4 and O5": "1 B at 1.35 to 1.36 Å and 3 Ca at 2.28 to 2.63 Å", "O3": "2 B at 1.41 and 1.43 Å (138° apart) and 1 Ca at 2.43 Å"}, "shortest_distances_of_other_pairs_Å": {"Ca–B": 2.77, "Ca–Ca": 3.56}, "lowest_mixture_of_other_formulas": [{"formula": "Ca3(BO3)2", "space_group": "R-3c", "share_of_atoms": 0.611, "formation_energy_eV_per_atom": -3.146, "structure_is_from": "the Materials Project"}, {"formula": "CaB2O4", "space_group": "Pccn", "share_of_atoms": 0.389, "formation_energy_eV_per_atom": -2.935, "structure_is_from": "the Materials Project"}], "energy_above_that_mixture_meV_per_atom": 3}, "measured": ["Measured at an unlisted temperature: a = 7.234 Å, b = 5.181 Å, c = 11.524 Å and β = 92.94° (Ji et al., Acta Crystallographica C, 1993; COD 2002056). The relaxed volume is 1.1% smaller. In the measured cell, the relaxed fractional coordinates put every atom within 0.03 Å of its measured place.", "Measured: density 2.85 g/cm³.", "Measured: formation enthalpy -2734.4 kJ/mol (298 K).", "Measured: volume 12.04 Å³/atom (diffraction).", "Measured: volume 11.98 Å³/atom (diffraction)."], "notes_on_the_results": {"notes": ["Through its 6 O, Ca1 shares edges with 4 Ca, and corners with 4 Ca (Ca–O–Ca 107 to 122°) and 6 B. Through its 7 O, Ca2 shares edges with 5 Ca and 2 B, and corners with 2 Ca and 4 B. Through its 3 O, each B shares an edge with 1 Ca, and corners with 5 Ca and 1 B (B–O–B 138°).", "The crystal lies 5 meV per atom above another structure of this formula, a measured one (COD 9017592) in space group P2_1/c too but with its atoms arranged differently. That structure has a formation energy of −3.066 eV per atom and 12.0 Å³ per atom, and is listed with 36 atoms in its primitive cell. On its own mesh of k-points, that structure's gap is 5.4 eV in r²SCAN.", "The relaxed crystal is itself among the listed phases, one from the Materials Project, and the Materials Project or the COD lists a sample in its space group.", "No moments survive from a start with parallel spins.", "The band gap is direct, at Γ."]}, "run_times": {"relaxation_and_ground_state": ["The learned potential PET-MAD, first guess at the structure, which DFT may not use (36 atoms): 11 s on 4 vCPUs (AMD EPYC).", "r²SCAN single point, 2 runs (36 atoms): 14 s (24 k-points, spin-polarised) and 16 s (96 k-points) on 16 vCPUs (AMD EPYC).", "r²SCAN relaxation (36 atoms, 24 k-points, 6 steps): 13 s on 16 vCPUs (AMD EPYC).", "r²SCAN single point with band energies, 2 runs (36 atoms, 24 k-points): 11 s (bands at 16 k-points) and 21 s (bands at 76 k-points) on 16 vCPUs (AMD EPYC).", "Together these used 21 vCPU-minutes."]}}